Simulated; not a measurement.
{"formula": "Ba4FePu3O12", "space_group": "P-1", "property": "refractive index and optical absorption", "method": {"name": "r²SCAN+U by independent particles, moved to HSE06's gap, without excitons, local fields, phonons or spin–orbit coupling", "program": "dft", "known_error": "We have no test on magnets, and in our tests on 54 other crystals with direct gaps over 1.2 eV, it missed the refractive index measured below the gap by 3% on average."}, "notes": ["Spin–orbit coupling, which is left out, splits a partly filled f shell, and may change the gap and this spectrum markedly.", "The onsets share the error of HSE06's gap. We have no test on such magnets, and in our tests on four magnetic dioxides of actinides HSE06 missed the measured gap by 0.3 eV on average.", "Coordinates of k are in the reciprocal axes of the conventional cell.", "The remaining notes are on the crystal's structure and ground state.", "The crystal's structure is within 0.1 Å of space group C2/m.", "A partly filled 5f shell has several states in r²SCAN, and a calculation can end in one that is up to 0.1 eV per atom above the lowest, with another gap and another ranking of the magnetic orders. An order of the 5f electrons can distort a crystal far more here than it really does: in our tests it strained a cubic one by 3.5%.", "r²SCAN puts the filled 5f levels of plutonium too high and the empty ones too low, so the real gap may be much wider than r²SCAN's, as it was by 1.5 to 2 eV in our tests of three dioxides.", "With spin–orbit coupling a gap in r²SCAN+U is usually too narrow, so it needn't be nearer the real one than the gap without.", "r²SCAN+U can choose the wrong magnetic order, or give one to a crystal that really has none."], "caution": "Some of these results are doubtful; see the notes after them.", "structure": {"cell": {"a": 7.447, "b": 7.448, "c": 7.457, "alpha": 109.48, "beta": 110.69, "gamma": 108.01}, "sites": [["Ba", "1a", 0, 0, 0], ["Ba", "1e", 0.5, 0.5, 0], ["Ba", "1f", 0.5, 0, 0.5], ["Ba", "1g", 0, 0.5, 0.5], ["Fe", "1b", 0, 0, 0.5], ["Pu", "1c", 0, 0.5, 0], ["Pu", "1d", 0.5, 0, 0], ["Pu", "1h", 0.5, 0.5, 0.5], ["O", "2i", 0.0355, 0.2631, 0.8014], ["O", "2i", 0.2419, 0.9702, 0.7104], ["O", "2i", 0.2476, 0.7449, 0.9966], ["O", "2i", 0.2518, 0.5508, 0.2987], ["O", "2i", 0.2627, 0.2659, 0.4998], ["O", "2i", 0.4562, 0.2527, 0.2103]], "relaxed_in": "r²SCAN+U (U = 2.5 eV on Fe)", "starting_structure": "a calculated one from the Alexandria database"}, "values": {"refractive_index_at_long_wavelengths": 2.17, "electronic_permittivity": 4.72, "refractive_index_at_589_nm": 2.31, "refractive_index_at_589_nm_by_polarisation": {"at 53° from b": 2.19, "at 54° from a": 2.36, "at 53° from c": 2.38}, "birefringence_at_long_wavelengths": 0.106, "birefringence_at_589_nm": 0.182, "abbe_number": null, "onset_of_direct_absorption_at_1_per_μm_eV": 2.47, "onset_above_band_gap_eV": 0.75, "onset_of_direct_absorption_at_10_per_μm_eV": 2.78, "direct_absorption_at_589_nm_per_μm": 0, "efficiency_of_an_ideal_solar_cell_0.5_μm_thick_by_direct_absorption_percent": 8.1}, "ground_state": {"method": "r²SCAN+U", "program": "dft", "energy_above_hull_meV_per_atom": 46, "magnetic_order": "ferromagnetic"}, "notes_on_the_results": {"notes": ["Every transition is moved up by 1.72 eV, which makes the least direct gap 2.44 eV, as in HSE06. The band gap in HSE06 is 1.72 eV, and without phonons nothing is absorbed between the two. The calculated cell is nearly 2 copies of a smaller one, whose bands it folds together, so the least direct gap here may be an indirect gap of that smaller cell.", "The transition across r²SCAN+U's least direct gap, at the zone-boundary point k = (0, 0, 0.5) in this cell's folded zone, is forbidden or nearly so: its Kane energy 2|p|²/m is under 0.01 eV. The first transition at that point whose mean Kane energy is 1 eV or more lies 2.68 eV higher.", "Some polarisation reaches 1 per μm at 2.46 eV, and at 2.54 eV all of them do, a spread of 0.08 eV. The first polarisation lies at 11° from c and the last at 51° from a, 62° apart.", "Up to 9 eV, the mean ε₂, smoothed by 0.1 eV, has peaks of 2.0 at 3.0 eV, 2.6 at 4.7 eV and 4.0 at 7.2 eV.", "The mean index rises by 0.2404 from 656 to 486 nm, for an Abbe number of 5.5, which doesn't count, since the crystal absorbs at or near those wavelengths.", "Sunlight (AM1.5G) offers 21.8 mA/cm² above the band gap of 1.72 eV, of which a film 500 nm thick on a mirror, with no reflection at its front, absorbs 6.3 by direct transitions. With only the radiative loss of a perfect absorber with that gap, a film's efficiency would be 8.1%. That is as uncertain as the absorption near the edge.", "The shift exceeds the gap that it corrects, so the strength of the absorption near the edge is uncertain. Where that absorption is strong, the index is uncertain too, even at long wavelengths. In a magnet one shift for all transitions is crude, and those within an ion's own shell, which colour many such crystals, are missing. With Pu, spin–orbit coupling could lower the edge by anything from almost nothing to about 1.2 eV, and no value from this spectrum is corrected for that. If p, d or f levels of Pu form a band edge, spin–orbit coupling mixes them, which can brighten a weak or forbidden transition, though not one that parity forbids, and can shrink the spread between polarisations. r²SCAN+U misplaces the f levels of Pu, so the transitions from or to them are unreliable.", "The remaining notes are on the crystal's structure and ground state.", "The crystal's relaxation began in space group Im-3m with 20 atoms in the primitive cell, and didn't keep that symmetry.", "The ground state's moments on plutonium are the spins alone, without the orbital moments that spin–orbit coupling brings. The real moments on plutonium, and their order, may be quite different, or they may vanish."]}, "run_times": {"this_property": ["HSE06 single point with band energies, 2 runs (20 atoms, 3×3×3 k-mesh, bands at 8 k-points, spin-polarised): 25 to 32 min each on 16 vCPUs (Intel Xeon).", "PBEsol+U single point, 2 runs (20 atoms, 8 k-points, spin-polarised): 41 to 57 s each on 4 vCPUs (Intel Xeon).", "PBEsol+U search for the lowest filling of the orbitals (20 atoms, 8 k-points, spin-polarised, light settings): 4.6 min on 4 vCPUs (Intel Xeon).", "r²SCAN+U single point with independent-particle optics, with its SCF unconverged, 4 runs (20 atoms, 5×5×5 k-mesh, spin-polarised): from 12 min to 29 min (both of those: 1 k-point for the optics, 88 empty bands) on 16 vCPUs (Intel Xeon), summing to 78 min.", "r²SCAN+U single point with independent-particle optics, 2 runs (20 atoms, 5×5×5 k-mesh, spin-polarised): 18 min (1 k-point for the optics, 88 empty bands) and 41 min (127 empty bands, k·p interpolation between the k-points) on 32 vCPUs (Intel Xeon).", "Together these used 68 vCPU-hours."]}}